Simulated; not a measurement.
{"formula": "KTl", "space_group": "Cmce", "property": "refractive index and optical absorption", "method": {"name": "r²SCAN with spin–orbit coupling, by independent particles, with the shift that would give HSE06's gap without the coupling, and without excitons, local fields or phonons", "program": "dft", "known_error": "In our tests it missed 15 measured gaps of compounds of Tl, Pb or Bi by 0.4 eV on average, mostly too low, and eight refractive indices were 4% too high."}, "notes": ["Each transition is smeared by 0.1 eV, which limits how well an onset is placed."], "caution": "The crystal's structure or ground state is in some doubt; see the notes after the results.", "values": {"refractive_index_at_long_wavelengths": 4.63, "electronic_permittivity": 21.4, "refractive_index_at_589_nm": 2.3, "refractive_index_at_589_nm_by_polarisation": {"along a": 2.11, "along b": 2.24, "along c": 2.65}, "birefringence_at_long_wavelengths": 0.701, "birefringence_at_589_nm": 0.538, "abbe_number": null, "onset_of_direct_absorption_at_1_per_μm_eV": 0.46, "onset_above_band_gap_eV": 0.18, "onset_of_direct_absorption_at_10_per_μm_eV": 0.78, "direct_absorption_at_589_nm_per_μm": 61, "efficiency_of_an_ideal_solar_cell_0.5_μm_thick_by_direct_absorption_percent": 4.2}, "structure": {"cell": {"a": 15.641, "b": 15.349, "c": 8.014}, "sites": [["K", "8d", 0.1806, 0, 0], ["K", "8e", 0.25, 0.2243, 0.25], ["K", "8f", 0, 0.1993, 0.9259], ["Tl", "8f", 0, 0.0366, 0.28], ["Tl", "16g", 0.1133, 0.107, 0.5623]], "relaxed_in": "r²SCAN", "starting_structure": "a calculated one from the Materials Project"}, "ground_state": {"method": "r²SCAN", "program": "dft", "energy_above_hull_meV_per_atom": 0, "magnetic_order": "none"}, "notes_on_the_results": {"notes": ["Every transition is moved up by 0.08 eV, which without the coupling would make the least direct gap 0.48 eV, as in HSE06. The coupling narrows r²SCAN's least direct gap by 0.17 eV, to 0.23 eV, which the shift makes 0.31 eV. It narrows r²SCAN's band gap by 0.10 eV, and the same change turns the 0.38 eV in HSE06 into 0.28 eV.", "The polarisations' onsets lie close together: their spread, from where one reaches 1 per μm to where all do, is 0.05 eV.", "Up to 7 eV, the mean ε₂, smoothed by 0.1 eV, has a peak of 26 at 1.3 eV.", "Light of 589 nm lies above the direct gap, so the index there is the real part of a complex one, which we haven't tested and which can change fast with the wavelength. The mean index doesn't rise from 656 nm to 486, where it is 2.76 and 1.88, so it has no Abbe number.", "Sunlight (AM1.5G) offers 69.0 mA/cm² above the band gap of 0.28 eV, of which a film 500 nm thick on a mirror, with no reflection at its front, absorbs 66.8. With only the radiative loss of a perfect absorber with that gap, a film's efficiency would be 4.2%.", "Without the coupling, by the same functional and shift, absorption would reach 1 per μm at 0.55 eV, which is 0.17 eV above its band gap of 0.38 eV; at 589 nm the absorption would be 64 per μm and the index 2.26; a film's efficiency would be 8.4%.", "The onsets share the error of HSE06's gap. In our tests on 27 semiconductors to which it gave under 1 eV, HSE06 missed the measured gap by 0.2 eV on average.", "The remaining notes are on the crystal's structure and ground state.", "The ground state's band edges weren't searched for again with spin–orbit coupling, so its gap with that may be too wide.", "In r²SCAN, a gap as narrow as this crystal's is often half the real one, or less."]}, "run_times": {"this_property": ["r²SCAN single point (24 atoms, 16 k-points): 19 s on 4 vCPUs (AMD EPYC).", "r²SCAN single point (24 atoms, 48 k-points): 14 s on 16 vCPUs (AMD EPYC).", "HSE06 single point with band energies (24 atoms, 8 k-points, bands at 5 k-points): 38 s on 32 vCPUs (AMD EPYC).", "r²SCAN+SOC single point with band energies (24 atoms, 16 k-points, with a search for the band edges over many further k-points): 32 s on 16 vCPUs (AMD EPYC).", "r²SCAN+SOC ground state and band symmetries (24 atoms, 4×4×4 k-mesh): 9.9 min on 16 vCPUs (AMD EPYC).", "r²SCAN+SOC single point with independent-particle optics (24 atoms, 36 k-points, 288-point k-mesh for the optics, 584 bands): 12 min on 16 vCPUs (AMD EPYC).", "r²SCAN single point with independent-particle optics, 2 runs (24 atoms, 292 bands): 55 s (48 k-points, 12-point k-mesh for the optics, k·p interpolation between the k-points) and 2.1 min (36 k-points, 288-point k-mesh for the optics) on 16 vCPUs (AMD EPYC).", "Together these used 7.3 vCPU-hours."]}}